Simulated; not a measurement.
{"formula": "SrCaZnSbAs", "space_group": "Cmc2_1", "property": "dielectric response", "method": {"name": "r²SCAN perturbation theory for the field, and r²SCAN+rVV10 finite displacements for the vibrations, at 0 K", "program": "dft", "known_error": "In our tests against measurements, in r²SCAN, electronic permittivities of main-group and closed-shell compounds were typically 4% too high (65 crystals), and static ones under 20 were 4% off (85, mostly measured at room temperature)."}, "notes": ["In our tests on crystals that have gaps under 1.5 eV and no Pb or Bi, the electronic permittivity was up to 40% off.", "The indices and the reflectance, at normal incidence, hold well below the gap and above the vibrations, and the polarisability is by Clausius and Mossotti's relation. A single permittivity is a mean over directions, and the single index and the reflectance follow from the mean electronic permittivity. The principal indices are listed lowest first, and the birefringence is their spread.", "Tensors have x along a and y in the plane of a and b, and a Born tensor is that of the atom at its site's listed position, with a row for each direction of the field.", "The listed frequencies are harmonic, at Γ and transverse, with each degenerate set given once. Stability away from Γ wasn't calculated.", "The static permittivity is for a cell that keeps its shape, so it leaves out any part from a piezoelectric strain.", "The values leave out spin–orbit coupling.", "The remaining notes are on the crystal's structure and ground state.", "Without spin–orbit coupling, a narrow gap in r²SCAN+rVV10 of a compound of Sb, Te, Hg or Tl can be too wide as well as too narrow."], "caution": "Some of these results are doubtful; see the notes after them.", "values": {"static_permittivity": 16.4, "electronic_permittivity": 10.1, "ionic_permittivity": 6.31, "refractive_index": 3.18, "principal_refractive_indices": [3.123, 3.19, 3.216], "birefringence": 0.093, "reflectance_below_the_gap": 0.272, "electronic_polarisability_Å3_per_formula_unit": 24.5, "static_permittivity_tensor": [[15.6, 0, 0], [0, 16.3, 0], [0, 0, 17.3]], "electronic_permittivity_tensor": [[10.2, 0, 0], [0, 9.75, 0], [0, 0, 10.3]], "born_charges_e": [{"site": "Sr", "mean": 2.46, "tensor": [[2.12, 0, 0], [0, 3.44, 0.45], [0, 0.44, 1.81]]}, {"site": "Ca", "mean": 1.95, "tensor": [[2.22, 0, 0], [0, 1.19, 0.19], [0, 0.04, 2.43]]}, {"site": "Zn", "mean": 1.72, "tensor": [[2.12, 0, 0], [0, 1.3, 0.11], [0, -0.22, 1.75]]}, {"site": "Sb", "mean": -2.98, "tensor": [[-2.93, 0, 0], [0, -2.73, -0.47], [0, -0.08, -3.26]]}, {"site": "As", "mean": -3.15, "tensor": [[-3.52, 0, 0], [0, -3.2, 0.19], [0, -0.01, -2.74]]}], "infrared_active_frequencies_cm-1": [53, 80, 83, 96, 98, 99, 108, 115, 124, 126, 137, 140, 143, 161, 164, 171, 178, 184, 200, 202, 210, 235], "permittivity_that_each_adds": [0.49, 0.0, 0.03, 0.01, 0.05, 0.11, 0.0, 0.23, 0.18, 0.9, 0.14, 0.05, 0.07, 0.65, 0.55, 0.14, 1.57, 0.59, 0.19, 0.2, 0.15, 0.01], "other_optical_frequencies_cm-1": [74, 101, 124, 169, 188], "highest_polar_longitudinal_frequency_cm-1": 236}, "structure": {"cell": {"a": 4.392, "b": 16.537, "c": 7.512}, "sites": [["Sr", "4a", 0, 0.2175, 0], ["Ca", "4a", 0, 0.0285, 0.3551], ["Zn", "4a", 0, 0.4101, 0.1962], ["Sb", "4a", 0, 0.4305, 0.5681], ["As", "4a", 0, 0.1596, 0.609]], "relaxed_in": "r²SCAN+rVV10", "starting_structure": "a calculated one from the Open Quantum Materials Database"}, "ground_state": {"method": "r²SCAN+rVV10", "program": "dft", "energy_above_hull_meV_per_atom": 21, "magnetic_order": "none"}, "notes_on_the_results": {"notes": ["The least direct gap is only 0.72 eV in r²SCAN+rVV10, whose gaps are usually too narrow, so the electronic permittivity and the figures that grow with it may be too large. In our tests r²SCAN's ε∞ was 7% above measurement in GaAs, but 29% in Cu₂O, whose band edge has d states.", "Of the 6.31 that the ions add to the mean permittivity, 1.57 comes from the vibration at 178 cm⁻¹ (kinetic energy 55% As and 26% Zn), 0.90 from that at 126 cm⁻¹ (53% Sb and 35% Sr) and 0.65 from that at 161 cm⁻¹ (46% As and 42% Sr). The lowest vibration that adds 0.1 or more is at 53 cm⁻¹ (40% Sr, 36% Sb and 12% As), and adds 0.49. The polar vibrations' mean frequency, weighted by what each adds and taken over inverse squares, is 122 cm⁻¹.", "The lowest optical vibration's kinetic energy is 40% Sr, 36% Sb and 12% As, and the highest one's 91% Ca."]}, "run_times": {"this_property": ["r²SCAN+rVV10 finite-difference Γ-point phonons with their ground state (10 atoms, 160 k-points): 3.4 min on 16 vCPUs (Intel Xeon).", "r²SCAN DFPT permittivity and Born charges with their ground state (10 atoms, 160 k-points, further k-points of its own for the field's response): 66 s on 16 vCPUs (AMD EPYC).", "Together these used 72 vCPU-minutes."]}}